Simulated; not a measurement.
{"subject": "Diffusion of one Mo adatom on bare Si(100), with buckled dimers (p(2×2))", "series": ["Adatoms on bare Si(100), with buckled dimers (p(2×2)), in which the adatom changes", "Mo adatoms on bare faces of compounds and semiconductors, in which the substrate changes"], "substrate": "The cell has H₁₆Si₅₆ and one adatom, in 10.87 × 10.87 Å at 90°, and is 24.7 Å high. The slab was cut from the bulk crystal, with 7 atomic layers and an H-capped back. The lowest 2 layers and their H are held. Its lattice constants are r²SCAN+rVV10's. The p(2×2) buckling stands in for the real face's closely related c(4×2). The clean slab was relaxed in each semilocal method, also from one random shake, which found nothing lower by over 0.02 eV.", "method": {"r²SCAN+rVV10": "Plane-wave PAW in the DFT code, with a cutoff of 510 eV (the middle of a smooth one), 2 × 2 k-points shifted off Γ, Gaussian smearing of 0.01 eV extrapolated to zero, and a dipole correction. Spin is collinear, with a free moment. Each site and saddle is converged to 0.03 eV/Å on DFT's own forces, and each saddle's DFT curvature along its path is negative or nearly zero, unless a doubt says otherwise. Forces had an SCF tolerance of 1e-6 eV an atom, which is looser than the default. Each energy had the default, and the program's search for lower electronic states.", "rev-vdW-DF2": "Converged in the same way in the same cell, with a cutoff of 510 eV. Its points began at r²SCAN+rVV10's, and it had no search of its own for other sites or paths.", "PBEsol": "Converged in the same way in the same cell, with a cutoff of 510 eV. Its points began at r²SCAN+rVV10's, and it had no search of its own for other sites or paths.", "HSE06+D3(BJ)": "Single points on r²SCAN+rVV10's structures, at 510 eV, with the search for lower electronic states. D3 has its published weights, under which its coefficients can jump along a path, so the barriers are HSE06's without it. Only each route's highest saddle was repeated.", "search": "The learned potential PET-MAD-S v1.6.0 and then PET-OMat-S v1.0.0, corrected to this case's 476 r²SCAN+rVV10 points, proposed the structures. From 17 unlike places it found 31 sites and traced 146 paths between sites. Exchange with the surface's atoms isn't covered. Every energy here is DFT's, but which sites a saddle joins, and the stability of each point in other directions, rest on that corrected potential. Further rounds let routes stop at minima beneath the surface that lie above the lowest site, but DFT converged no lower route, so the sites and routes are the earlier rounds'.", "left_out": "The energies have no zero-point or thermal part, and no spin–orbit coupling. The cell is neutral, and the surface has no defects but those named."}, "known_errors": ["Against 87 measured barriers on flat faces, mostly of metals, r²SCAN+rVV10's median error is 26% (0.08 eV), more often too high than too low, which misses our mark of 20%. Between cases that share an adatom or a substrate and differ by over 0.1 eV, it has the right order in 169 of 186 pairs, with a mean error of 47% of the mean difference. The measurements have errors too, and those of different laboratories sometimes differ severalfold. Only 9 of them aren't on metals (Ge(001), Si(001), TiO2(110), graphene), and there the median error is 31% (0.09 eV), or 26% in PBEsol.", "Against 26 measured adsorption energies of metal atoms, nearly all on metals, r²SCAN+rVV10's median error is 26% (0.53 eV; always guessing the measured median gives 15%), and it binds too strongly in 21. That misses our mark of 10%.", "A harder search from other starts, begun on another potential, was made for 19 random cases of this sort (4 slower ones, on the less symmetric faces above all, had not ended, and may do worse). It changed 1 of 18 barriers by over 0.03 eV (+0.12 eV), and 3 more had a value in only one of the searches. Rearranged structures are only met by chance, and it met one over 0.1 eV below the usual search's lowest in 4 of those cases. In one its lowest site was 0.1 eV (3%) lower.", "Thicker or wider slabs of this sort weren't tried with an adatom."], "meanings": "An adsorption energy is from the clean slab and the free atom, and is negative where the atom binds. A barrier for hopping is the highest saddle on the lowest route that was found from the adatom's lowest site to a copy of it, less that site's energy. A structure counts as rearranged, and not as a site, if an atom of the slab has left its place, or if the adatom lies over 2 Å below where it would touch the slab from above (by covalent radii).", "doubts": ["Some of these results are doubtful; see the notes after them."], "energies_eV": {"barrier for hopping, in the easiest direction": {"r²SCAN+rVV10": 1.305, "rev-vdW-DF2": 1.947, "PBEsol": 2.307}, "adsorption energy": {"r²SCAN+rVV10": -4.281, "rev-vdW-DF2": -5.023, "PBEsol": -5.66, "HSE06+D3(BJ)": -3.908}, "adsorption energy in the rearranged structure": {"r²SCAN+rVV10": -5.636}}, "not_found": ["The barrier for hopping in the easiest direction isn't given in HSE06, as another route's saddle is lower in it."], "agreement_between_methods": ["The barrier for hopping spans 1.002 eV among these 3 methods, or 54% of their mean size.", "The adsorption energy spans 1.752 eV among these 4 methods, or 37% of their mean size.", "They agree on the sign of each energy that more than one of them gives."], "routes_in_r²SCAN+rVV10": {"barrier for hopping, in the easiest direction": "Routes of this height span the whole plane. On the corrected potential one of them has 10 moves, of 0.4, 0.9, 3.0, 0.2, 0.6, 0.2, 3.0, 0.9, 0.0 and 0.4 Å, and advances by (-5.4, 5.5) Å. A move of under 0.3 Å is the surface's own rearrangement, such as a dimer's flip."}, "sites_and_saddles_in_r²SCAN+rVV10": {"lowest site": {"nearest_neighbours_A": "1 Si at 2.28, 1 Si at 2.36, 1 Si at 2.41, 2 Si at 2.47, 1 Si at 2.48, 1 Si at 2.64", "height_over_the_clean_slab's_outermost_atom_A": -0.3, "most_displaced_atom_of_the_slab": "Si, by 0.66 Å", "adatom's_Bader_charge_e": 0.05, "adatom's_Hirshfeld_moment_muB": 0.0, "highest_filled_and_lowest_empty_level_at_the_sampled_k_points_from_the_vacuum_eV": {"r²SCAN+rVV10": [-5.15, -4.44], "HSE06+D3(BJ)": [-5.28, -4.25]}, "atoms_around_the_adatom_A": "Mo 0.00 0.00 0.00; Si 0.88 2.11 -0.06; Si -1.63 1.13 -1.28; Si 1.20 -1.60 -1.35; Si -0.58 -2.39 0.15; Si 2.47 -0.01 0.14; Si -2.40 -0.60 0.16; Si -0.01 -0.04 -2.64"}, "saddle of the hop": {"energy_over_the_lowest_site_eV": 1.305, "nearest_neighbours_A": "1 Si at 2.47, 1 Si at 2.50, 1 Si at 2.95", "height_over_the_clean_slab's_outermost_atom_A": 1.31, "most_displaced_atom_of_the_slab": "Si, by 0.84 Å", "adatom's_Bader_charge_e": 0.37, "adatom's_Hirshfeld_moment_muB": 3.7, "cell's_moment_muB": 4.0, "highest_filled_and_lowest_empty_level_at_the_sampled_k_points_from_the_vacuum_eV": {"r²SCAN+rVV10": [-4.66, -4.1], "HSE06+D3(BJ)": [-4.72, -3.87]}, "adatom's_rough_share_of_the_motion_along_the_path": 0.9, "atoms_around_the_adatom_A": "Mo 0.00 0.00 0.00; Si 1.20 1.43 -1.61; Si -1.42 -1.28 -1.61; Si 0.29 -0.33 -2.92; Si -3.10 0.40 -1.70; Si -0.45 3.14 -1.64"}, "other site 1": {"energy_over_the_lowest_site_eV": 0.062, "nearest_neighbours_A": "1 Si at 2.30, 1 Si at 2.34, 1 Si at 2.40, 1 Si at 2.47, 1 Si at 2.50, 1 Si at 2.52, 1 Si at 2.64", "height_over_the_clean_slab's_outermost_atom_A": -0.31, "most_displaced_atom_of_the_slab": "Si, by 1.01 Å, with its neighbours 1 Si at 2.38, 1 Si at 2.49, 1 Mo at 2.52 Å", "adatom's_Bader_charge_e": 0.08, "adatom's_Hirshfeld_moment_muB": 0.0, "highest_filled_and_lowest_empty_level_at_the_sampled_k_points_from_the_vacuum_eV": {"r²SCAN+rVV10": [-5.17, -4.43]}, "atoms_around_the_adatom_A": "Mo 0.00 0.00 0.00; Si -1.12 -2.01 -0.01; Si 1.62 -1.11 -1.27; Si -1.17 1.63 -1.32; Si 2.38 0.66 0.18; Si 0.58 2.42 0.22; Si -2.52 0.04 0.15; Si 0.02 0.07 -2.64"}, "other site 2": {"energy_over_the_lowest_site_eV": 0.108, "nearest_neighbours_A": "1 Si at 2.28, 1 Si at 2.34, 1 Si at 2.42, 1 Si at 2.47, 2 Si at 2.49, 1 Si at 2.63", "height_over_the_clean_slab's_outermost_atom_A": -0.31, "most_displaced_atom_of_the_slab": "Si, by 0.86 Å", "adatom's_Bader_charge_e": 0.04, "adatom's_Hirshfeld_moment_muB": 0.0, "highest_filled_and_lowest_empty_level_at_the_sampled_k_points_from_the_vacuum_eV": {"r²SCAN+rVV10": [-5.16, -4.45]}, "atoms_around_the_adatom_A": "Mo 0.00 0.00 0.00; Si 0.95 2.07 -0.06; Si -1.64 1.07 -1.29; Si 1.22 -1.63 -1.31; Si -2.37 -0.67 0.17; Si -0.55 -2.42 0.22; Si 2.49 -0.05 0.19; Si 0.01 -0.07 -2.63"}, "rearranged structure": {"energy_over_the_lowest_site_eV": -1.355, "place": "beneath the surface", "nearest_neighbours_A": "1 Si at 2.34, 2 Si at 2.47, 2 Si at 2.58, 2 Si at 2.59, 1 Si at 2.62, 1 Si at 2.67", "height_over_the_clean_slab's_outermost_atom_A": -1.93, "most_displaced_atom_of_the_slab": "Si, by 1.18 Å, with its neighbours 2 Si at 2.41, 1 Si at 2.53, 1 Mo at 2.67 Å", "adatom's_Hirshfeld_moment_muB": 0.0, "highest_filled_and_lowest_empty_level_at_the_sampled_k_points_from_the_vacuum_eV": {"r²SCAN+rVV10": [-5.03, -4.64]}, "atoms_around_the_adatom_A": "Mo 0.00 0.00 0.00; Si 0.01 -0.01 -2.34; Si -1.70 -1.67 -0.62; Si 1.67 1.70 -0.62; Si 0.23 -2.49 0.61; Si 2.50 -0.23 0.61; Si -2.50 0.26 0.63; Si -0.26 2.50 0.63; Si 0.86 -0.86 2.32; Si -0.93 0.93 2.33; Si -3.40 -1.81 1.32; Si 1.81 3.40 1.32; Si -1.82 -3.44 1.22; Si 3.44 1.82 1.22; Si -1.37 1.37 -3.63; Si 1.38 -1.38 -3.64"}}, "clean_surface": {"band_edges_on_a_Γ_centred_2x2_mesh_from_the_vacuum_eV": {"r²SCAN+rVV10": [-5.36, -4.98], "HSE06+D3(BJ)": [-5.52, -4.79]}, "the_same_at_the_k_points_of_the_adatom's_runs,_which_can_miss_the_edges": {"r²SCAN+rVV10": [-5.35, -4.9], "HSE06+D3(BJ)": [-5.51, -4.7]}}, "free_atom": {"moment_muB": {"r²SCAN+rVV10": 6.0, "rev-vdW-DF2": 6.0, "PBEsol": 6.0, "HSE06+D3(BJ)": 6.0}}, "notes_on_the_results": {"doubts": ["r²SCAN+rVV10 converged on a lower minimum than the one given, which the search's last paths don't include, so it may have missed a lower site.", "The search met a structure in which the atom has gone beneath the surface, or displaced or reacted with its atoms, and which is 1.35 eV lower in r²SCAN+rVV10. So any barriers are those of a metastable adatom, and the barrier to that structure, which wasn't calculated, may be lower.", "In r²SCAN+rVV10 a path between sites that is lower than the hop leads down into a rearranged structure, on the corrected potential. It wasn't counted as a hop, so the atom may well sink or react before it hops, and no rates are given.", "At the lowest site the atom lies within the top layers, with six or more of their atoms around it, so it is no ordinary adatom.", "At the saddle of the hop an atom far from the adatom has moved by 0.8 Å, so its energy probably depends on the cell's size.", "At the other site 2 an atom far from the adatom has moved by 0.9 Å, so its energy probably depends on the cell's size.", "For the lowest site, saddle of the hop and clean slab, the program warned in HSE06+D3(BJ) that D3's coefficients switch near this geometry, which affects the adsorption energy.", "In r²SCAN+rVV10, rev-vdW-DF2, PBEsol and HSE06+D3(BJ) the spin differs between a site and its saddle. The barrier assumes that it changes freely, and a crossing of the two states elsewhere on the path could lie higher."]}, "run_times": ["r²SCAN+rVV10 relaxation of a clean slab (72 atoms): 61 s on 16 vCPUs (AMD EPYC).", "search for sites and paths on the learned potential PET-MAD-S v1.6.0 (73 atoms): 365 s on 8 vCPUs (AMD EPYC).", "r²SCAN+rVV10 single points that steer the search in the DFT code, 89 runs (73 atoms): 41 to 691 s each on 16 vCPUs (AMD EPYC, Intel Xeon, Intel Xeon 6975P-C, Intel Xeon Platinum 8488C).", "search for sites and paths on the learned potential PET-OMat-S v1.0.0, corrected to the DFT points so far, 8 runs (73 atoms): 1,695 to 3,092 s each on 8 vCPUs (AMD EPYC, Intel Xeon).", "r²SCAN+rVV10 points that settle a minimum, and its search for lower states, in the DFT code, 10 runs (73 atoms): 210 to 520 s each on 16 vCPUs (AMD EPYC, Intel Xeon).", "r²SCAN+rVV10 points that settle a saddle, and its search for lower states, in the DFT code, 26 runs (73 atoms): 146 to 1,196 s each on 16 vCPUs (AMD EPYC, Intel Xeon, Intel Xeon 6975P-C).", "search for sites and paths on the learned potential PET-OMat-S v1.0.0, corrected to the DFT points so far, 18 runs (73 atoms): 2,230 to 9,075 s each on 16 vCPUs (AMD EPYC, Intel Xeon).", "r²SCAN+rVV10 single points that steer the search in the DFT code, 9 runs (73 atoms): 11 to 33 s each on one H100.", "r²SCAN+rVV10 points that settle a saddle, and its search for lower states, in the DFT code, 7 runs (73 atoms): 35 to 98 s each on one H100.", "r²SCAN+rVV10 points that settle a minimum, and its search for lower states, in the DFT code (73 atoms): 45 s on one H100.", "r²SCAN+rVV10 single point of a clean slab, with the search for lower states, in the DFT code (72 atoms): 67 s on 16 vCPUs (AMD EPYC).", "r²SCAN+rVV10 states of a free atom in the DFT code (1 atoms): 32 s on 8 vCPUs (AMD EPYC).", "r²SCAN+rVV10 single point of a clean slab, for its band edges, in the DFT code (72 atoms): 7 s on one H100.", "r²SCAN+rVV10 single points for the adatom's vibrations in the DFT code, 2 runs (73 atoms): 96 to 177 s each on 16 vCPUs (AMD EPYC, Intel Xeon).", "rev-vdW-DF2 relaxation of a clean slab, 2 runs (72 atoms): 26 to 85 s each on 16 vCPUs (AMD EPYC).", "rev-vdW-DF2 single point of a clean slab, with the search for lower states, in the DFT code (72 atoms): 47 s on 16 vCPUs (AMD EPYC).", "rev-vdW-DF2 states of a free atom in the DFT code (1 atoms): 24 s on 8 vCPUs (AMD EPYC).", "rev-vdW-DF2 points that settle a minimum, and its search for lower states, in the DFT code, 3 runs (73 atoms): 164 to 189 s each on 16 vCPUs (AMD EPYC).", "rev-vdW-DF2 points that settle a saddle, and its search for lower states, in the DFT code, 2 runs (73 atoms): 206 to 525 s each on 16 vCPUs (AMD EPYC).", "PBEsol relaxation of a clean slab, 2 runs (72 atoms): 13 to 61 s each on 16 vCPUs (AMD EPYC).", "PBEsol single point of a clean slab, with the search for lower states, in the DFT code (72 atoms): 36 s on 16 vCPUs (AMD EPYC).", "PBEsol states of a free atom in the DFT code (1 atoms): 13 s on 8 vCPUs (AMD EPYC).", "PBEsol points that settle a minimum, and its search for lower states, in the DFT code, 3 runs (73 atoms): 140 to 178 s each on 16 vCPUs (AMD EPYC).", "PBEsol points that settle a saddle, and its search for lower states, in the DFT code, 2 runs (73 atoms): 171 to 338 s each on 16 vCPUs (AMD EPYC).", "HSE06+D3(BJ) single point of a clean slab, with the search for lower states, in the DFT code (72 atoms): 26 s on one H100.", "HSE06+D3(BJ) states of a free atom in the DFT code (1 atoms): 25 s on 8 vCPUs (AMD EPYC).", "HSE06+D3(BJ) single point of a clean slab, for its band edges, in the DFT code (72 atoms): 10 s on one H100.", "HSE06+D3(BJ) single points, with the search for lower states, in the DFT code (73 atoms): 38 s on one H200."]}